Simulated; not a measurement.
{"formula": "Cu2Al2TeSe3", "space_group": "C2", "property": "point defect", "of": {"defect": "Si on Al's site"}, "method": {"name": "DD-RSH-CAM supercell at one k-point, with the atoms held where r²SCAN left them after a search in PBEsol, and corrected for its size", "program": "VASP 6.6.1, with our DFT code for the band gap and the permittivities, and pydefect 0.10.1 for the correction", "known_error": "Seventeen donors' levels were 0.19 eV from measured ones on average, but the six deeper than 0.1 eV were 0.4 off and the worst 1.7."}, "notes": ["Charges from +1 to −1 were calculated, in a supercell of 48 atoms whose images lie 10.7 Å apart. There, at one mean-value k-point, away from Γ, VASP relaxed twelve defect structures with PBEsol, and then, with r²SCAN, the best at each charge that the defect held. A relaxation stops, often at its first step in the second functional, once it is predicted to gain under 4 meV more in the first or 8 meV in the second, and that gain is counted. One that runs out of steps may have up to 50 meV left. The size correction (after Kumagai and Oba) uses a static permittivity of 9.1 to 9.6 by axis.", "Only the nearest neighbours are listed, so longer bonds may be left out.", "The remaining notes are on the crystal's structure and ground state.", "r²SCAN puts Cu's and Ag's filled d levels too high, so such a compound's gap is typically 0.6 to 1.1 eV too narrow, and can close."], "caution": "Some of these results are doubtful; see the notes after them.", "values": {"host_band_gap_eV": 2.7, "stable_charges": [1, 0, -1], "transition_levels": [{"charges": "+1/0", "above_valence_band_eV": 1.94, "below_conduction_band_eV": 0.76}, {"charges": "0/-1", "above_valence_band_eV": 2.03, "below_conduction_band_eV": 0.67}]}, "structure": {"cell": {"a": 12.59, "b": 5.707, "c": 5.71, "beta": 116.33}, "sites": [["Cu", "4c", 0.1308, 0, 0.8678], ["Al", "4c", 0.1294, 0.5241, 0.3908], ["Te", "2a", 0, 0.2559, 0], ["Se", "2b", 0, 0.7636, 0.5], ["Se", "4c", 0.25, 0.2647, 0.746]], "relaxed_in": "r²SCAN", "starting_structure": "a calculated one from the Open Quantum Materials Database"}, "ground_state": {"method": "r²SCAN", "program": "our DFT code", "energy_above_hull_meV_per_atom": 16, "magnetic_order": "none"}, "notes_on_the_results": {"notes": ["VASP then ran DD-RSH-CAM on three of the defect's structures and on the perfect cell, with the atoms held. Those are the states that were stable in r²SCAN or might become so, and the hybrid hasn't tested any other charge. The valence-band top is the perfect cell's highest level, moved by r²SCAN's step from its k-point to the true top, and the gap of 2.7 eV is DD-RSH-CAM's by our DFT code. These values leave out spin–orbit coupling, which narrows the ground state's gap by 0.04 eV. DD-RSH-CAM's share of exact exchange falls from 100% at short range to 14% at long range, which is the inverse of the crystal's electronic permittivity, and is half way between at 0.4 Å. In our tests DD-RSH-CAM gives Cu₂O its measured gap, but makes those of CuCl, CuBr and CuI 0.5 to 0.8 eV too wide.", "As the Fermi level rises through the gap, the defect's charge goes from +1 to 0, then −1. (+1/0) lies 1.94 eV above the valence-band top and 0.76 eV below the conduction-band bottom. (0/−1) lies 2.03 eV above the valence-band top and 0.67 eV below the conduction-band bottom.", "Counting from the valence-band top, the study from r²SCAN's energies, in HSE06's gap of 2.1 eV, has (+1/0) at 1.57 eV; (0/−1) at 1.65 eV. That puts (+1/0) 0.52 eV and (0/−1) 0.44 eV below HSE06's conduction-band bottom.", "At a charge of +1, it has 3 Se at 2.35 Å and 1 Te at 2.53 Å, where Al had 3 Se at 2.42 Å and 1 Te at 2.60 Å. At a charge of 0, with one unpaired electron and 77% of the atoms' spin on one Si and three Se, it has 3 Se at 2.45 to 2.49 Å and 1 Te at 2.62 Å, where Al had 3 Se at 2.42 Å and 1 Te at 2.60 Å. At a charge of −1, it has 3 Se at 2.49 to 2.55 Å and 2 Cu at 2.52 to 2.77 Å, where Al had 3 Se at 2.42 Å and 1 Te at 2.60 Å (of which 1 Te is now 3.89 Å away), and lies 1.5 Å off the site.", "The charge 0 is stable by only 0.04 eV, which is within this method's error, so it may not be stable at all."]}, "run_times": {"this_property": ["Our DFT code, r²SCAN DFPT permittivity and Born charges with their ground state (8 atoms, 128 k-points, further k-points of its own for the field's response): 5.9 min on 4 vCPUs (Intel Xeon Platinum 8259CL).", "Our DFT code, RPA@r²SCAN dielectric matrix at one q-point with its ground state (8 atoms, 4 k-points, 767 empty bands, 150 eV screening cutoff): 15 s on 16 vCPUs (AMD EPYC).", "Our DFT code, DD-RSH-CAM single point (8 atoms, 75 k-points): 78 s on 16 vCPUs (AMD EPYC).", "Our DFT code, DD-RSH-CAM's screened stand-in single point with band energies (8 atoms, 75 k-points, bands at 2 k-points): 2.5 min on 16 vCPUs (AMD EPYC).", "Our DFT code, r²SCAN single point (8 atoms, 48 k-points): 7 s on 4 vCPUs (Intel Xeon 6975P-C).", "Our DFT code, HSE06 single point with band energies (8 atoms, 75 k-points, bands at 2 k-points): 97 s on 16 vCPUs (AMD EPYC).", "Our DFT code, r²SCAN single point with band energies (8 atoms, 5×5×5 k-mesh, bands at 4 k-points): 20 s on 4 vCPUs (AMD EPYC).", "Our DFT code, r²SCAN DFPT Γ-point phonons, permittivity and Born charges with their ground state (8 atoms, 128 k-points, further k-points of its own for the field's response): 79 s on 16 vCPUs (AMD EPYC).", "pydefect, finite-size charge corrections, 18 runs: 2 to 3 s each on 4 vCPUs (AMD EPYC), summing to 43 s.", "Its runs, timed or not, include those on the perfect crystal, and the semilocal search for the defect's structures."]}}